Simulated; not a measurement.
{"step": "CH3CHCH2* → CH3CCH2* + H*", "face": "η₂-CuAl(001)", "about": "Part of a network of reactions for the thermal atomic layer deposition of CuAl on itself. The slab was cut from the crystal at rev-vdW-DF2's lattice (a = 12.064, b = 4.085, c = 6.914 Å), and is 11.3 Å thick, with its lowest 70% of atoms held and Al and Cu outermost. That cell is monoclinic, with β = 124.9°. In rev-vdW-DF2 it had the lowest surface energy of 43 endings of 6 low-index faces that aren't polar, each in its smallest cell, at chemical potentials midway between those of the film's equilibria with its two neighbouring solids. In rev-vdW-DF2's tests of this slab with Cl, CO and an adatom, a finer k-mesh than the energies' moved an energy of adsorption by up to 0.02 eV (1.6%), a wider cell (where the site was the same) by 0.01 eV (1.1%), and more held layers by 0.05 eV (3.6%), where the percentages are of those energies' mean size. The film is taken to be this form of the crystal, though it may grow in another, or be amorphous.", "method": "Plane-wave PAW DFT in our DFT code. rev-vdW-DF2 made the structures and vibrations, from starts that learned potentials proposed, and r²SCAN+rVV10, optB88-vdW and RPBE are single points on those structures. optB88-vdW is close kin to rev-vdW-DF2, so their agreement shows little, and RPBE has no dispersion, so it binds large fragments too weakly. A star marks what is adsorbed. Each fragment is alone in its cell on a clean face, where a film that grows is crowded and rough. Energies are electronic, with no zero-point energy unless they say so. The slab is Al60Cu55, with its lowest 80 atoms held, in a cell of 1.23 nm² by 27.5 Å, with a dipole correction. Its k-mesh is 2×2 shifted for structures and 3×3 shifted for energies, which are extrapolated from a Gaussian smearing of 0.2 eV. Each energy had a search for lower electronic states. rev-vdW-DF2's also tested for a magnet, and the other methods have spin only where it found one. Wavenumbers are with the slab held still, so by the reduced mass the stretch of a bond to one of its atoms is too low, by up to about half where that atom is much the lighter. Reactants and products are each at their lowest found, and apart, from runs that aren't among those timed here. Free molecules and solids were relaxed in rev-vdW-DF2 too, in cells and meshes of their own, and each method has one cutoff for them and the slab. Atoms count as bonded within 1.22 times the sum of their covalent radii plus 0.1 Å, and hollows of different stacking aren't told apart.", "search": "The learned potential PET-MAD began 18 scans and 40 guesses with the bonds half made, and refined the lowest, which it also tried at 24 other places. Another learned potential climbed from 32 copies of the lowest tops. DFT tried 3 of the lowest paths, and a lower one may exist. Moves between sites and conformers are taken to be faster than the step. One calculator jumped between all these structures, which is the likely cause of any warning on its trajectory's energy.", "known_errors": ["Against 15 barriers of small molecules on Ru, Rh, Ir and NiAl, derived from measurements (three are those of functionals that match molecular beams, one of them RPBE), the mean absolute error was 0.41 eV (46% of the mean size) in rev-vdW-DF2, 0.50 (55%) in r²SCAN+rVV10, 0.35 (39%) in optB88-vdW and 0.16 (18%) in RPBE. On average rev-vdW-DF2 put the 7 from the gas 0.56 eV (77%) too low, the 5 splittings on the surface 0.29 eV (31%) too low and the 3 recombinations 0.28 eV (22%) too high. In rev-vdW-DF2, 29 differences between them of over 0.2 eV (0.87 on average) were 58% off, and 86% had the right sign. So rev-vdW-DF2 missed our pass mark (0.2 eV and 25%, with differences under 50% off and 85% right in sign). RPBE met it. Trends between faces are barely tested. No measured case had a halogen, a precursor or a large ligand, or was on Mo or a silicide.", "A random 162 steps were searched again on PET-MAD alone, about three times as hard and from another seed. In rev-vdW-DF2 its top was over 0.1 eV lower (about 14% of a typical barrier) in 24, and that much higher in 11. Only 10 of the lower ones were converged saddles that lead to the products, and those were at most 0.5 eV lower.", "As a test of the program alone, VASP made r²SCAN+rVV10 single points on the same structures for 1099 steps of smaller fragments without spin. Its barriers differed from our DFT code's by a mean 0.004 eV (0.6% of their mean size), and by at most 0.03."], "outcome": "The top is a saddle that was converged on DFT's forces, with a negative curvature along its mode. DFT relaxations from its two sides gave the structures before and after it. Those could stop at 0.05 eV/Å, so either may be a shelf and no true minimum.", "top_above_the_reactants_eV": {"rev-vdW-DF2": 1.22, "r²SCAN+rVV10": 1.26, "optB88-vdW": 1.21, "RPBE": 1.29, "range": "0.08 eV, 6% of their mean size (0.05 eV without RPBE)"}, "top_above_the_free_molecule_eV": {"rev-vdW-DF2": -0.05, "r²SCAN+rVV10": 0.01, "optB88-vdW": -0.18, "RPBE": 0.72, "range": "0.90 eV, 375% of their mean size (0.19 eV without RPBE)", "signs": "differ, but only by RPBE's"}, "reaction_energy_eV": {"rev-vdW-DF2": 0.71, "r²SCAN+rVV10": 0.72, "optB88-vdW": 0.68, "RPBE": 0.78, "range": "0.10 eV, 14% of their mean size (0.04 eV without RPBE)", "signs": "agree"}, "rates": {"about": "By transition-state theory, at kT/h over the highest in free energy of the top and the two sides, with no tunnelling, diffusion or count of equivalent paths. Where two fragments meet, a constant is per site, and is to be multiplied by both coverages. The adsorbate's atoms vibrate harmonically on a rigid slab, with imaginary modes and those under 50 cm⁻¹ raised to that, which understates the entropy of what is loosely bound.", "°C": [200, 300, 400], "forward": {"rev-vdW-DF2_zero_point_change_to_the_top_eV": -0.17, "rev-vdW-DF2_prefactor_over_the_top_at_300_°C_per_s": "7.4e+12", "log10_rate_constant_per_s": {"rev-vdW-DF2": [1.6, 3.7, 5.1], "r²SCAN+rVV10": [1.1, 3.3, 4.8], "optB88-vdW": [1.7, 3.8, 5.2], "RPBE": [0.9, 3.1, 4.6], "range": [0.8, 0.7, 0.6], "range_without_RPBE": [0.6, 0.5, 0.4]}}, "backward": {"rev-vdW-DF2_zero_point_change_to_the_top_eV": -0.03, "rev-vdW-DF2_prefactor_over_the_top_at_300_°C_per_s": "2.9e+12", "log10_rate_constant_per_s": {"rev-vdW-DF2": [7.3, 8.2, 8.9], "r²SCAN+rVV10": [6.9, 7.9, 8.6], "optB88-vdW": [7.1, 8.0, 8.7], "RPBE": [7.3, 8.2, 8.9], "range": [0.4, 0.3, 0.3], "range_without_RPBE": [0.4, 0.3, 0.3]}}, "from_the_gas": {"about": "Of an ideal gas that is trapped at every collision, and then either leaves or takes this step, on 15 sites a nm².", "collisions_per_site_and_s_at_10_Pa": [12000.0, 11000.0, 10000.0], "log10_chance_per_collision": {"rev-vdW-DF2": [-2.9, -3.1, -3.2], "r²SCAN+rVV10": [-3.6, -3.7, -3.7], "optB88-vdW": [-1.5, -2.0, -2.3], "RPBE": [-11.1, -9.9, -9.0], "range": [9.6, 7.9, 6.7], "range_without_RPBE": [2.1, 1.7, 1.4]}}}, "in_rev-vdW-DF2": {"apart": {"CH3CHCH2*": "C to 1 Al (×2)", "CH3CCH2*": "C to 1 Al (×2)", "H*": "H to 1 Al"}, "along_the_path": {"before": {"eV_against_the_top_on_the_structures_mesh": -1.19, "parting_C4–H5_Å": 1.11, "bonded": "C to 1 Al (×2)"}, "top": {"eV_against_the_top_on_the_structures_mesh": 0.0, "parting_C4–H5_Å": 1.96, "bonded": "C to 1 Al (×2); H to 1 Al"}, "after": {"eV_against_the_top_on_the_structures_mesh": -0.21, "parting_C4–H5_Å": 3.07, "bonded": "C to 1 Al (×2); H to 1 Al"}}, "at_the_top": {"bonds_to_the_slab_Å": {"C1–Al(s)": [2.17], "C4–Al(s)": [2.03], "H5–Al(s)": [1.66]}, "own_bonds_Å": {"C1–H2": 1.1, "C1–H3": 1.11, "C1–C4": 1.42, "C4–C6": 1.5, "C6–H7": 1.1, "C6–H8": 1.11, "C6–H9": 1.1}, "bader_charge_e": -1.54, "bader_charges_e": {"C1": -0.49, "H2": 0.01, "H3": 0.01, "C4": -0.55, "H5": -0.59, "C6": 0.03, "H7": 0.0, "H8": 0.01, "H9": 0.01}, "work_function_eV": {"clean": 4.09, "with_it": 4.0}, "largest_move_of_a_slab_atom_Å": 0.48, "wavenumbers_cm-1": "493i 118 137 201 237 238 311 409 493 546 652 827 902 977 987 1144 1235 1335 1391 1413 1426 1537 2850 2893 2952 2975 3004", "structure_Å": "C1 0.00 0.00 2.06; H2 -0.47 -0.34 2.99; H3 -0.48 0.91 1.65; C4 1.41 0.07 1.97; H5 2.10 -1.71 1.51; C6 2.22 -0.08 3.23; H7 3.27 -0.33 3.04; H8 2.20 0.89 3.75; H9 1.79 -0.82 3.93; Al(s) -0.98 -0.74 0.26; Al(s) 2.14 0.78 0.22; Al(s) 2.33 -2.69 0.19"}}, "notes": ["No barrier was sought between the gas and its adsorbed state."], "run_times": ["a search for a fragment's poses with the learned potential PET-MAD (124 atoms): 672 s on 16 vCPUs (AMD EPYC).", "a search for a step's saddles with the learned potential PET-MAD (124 atoms): 1,765 s on 16 vCPUs (Intel Xeon).", "rev-vdW-DF2 search for a saddle and its ends in our DFT code, with the learned potential PET-MAD choosing the steps (124 atoms): 990 s on 16 vCPUs (AMD EPYC).", "rev-vdW-DF2 relaxation of a slab in our DFT code (115 atoms): 109 s on 16 vCPUs (Intel Xeon).", "rev-vdW-DF2 single point on a slab in our DFT code, with a search for lower electronic states, 3 runs (115 to 124 atoms): 61 to 800 s each on 16 vCPUs (Intel Xeon).", "r²SCAN+rVV10 single point on a slab in our DFT code, with a search for lower electronic states, 2 runs (115 to 124 atoms): 171 to 248 s each on 16 vCPUs (AMD EPYC).", "optB88-vdW single point on a slab in our DFT code, with a search for lower electronic states, 2 runs (115 to 124 atoms): 117 to 266 s each on 16 vCPUs (Intel Xeon).", "RPBE single point on a slab in our DFT code, with a search for lower electronic states, 2 runs (115 to 124 atoms): 43 to 108 s each on 16 vCPUs (AMD EPYC, Intel Xeon).", "searches for saddles and their ends with a learned potential, and not DFT (124 atoms): 22 s on one shared H100.", "rev-vdW-DF2 force constants of an adsorbate by finite differences in our DFT code, 2 runs (124 atoms): 563 to 830 s each on 16 vCPUs (AMD EPYC, Intel Xeon)."]}